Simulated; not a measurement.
{"formula": "RhPt6Ag", "space_group": "P4/mmm", "property": "Bader charges", "method": {"name": "r²SCAN, with Bader's analysis of the density", "program": "our DFT code", "known_error": "In our tests on over 100 crystals, our DFT code's and VASP's mean charges of an element differed by 0.01 e in the median, and by about 0.3 e at most, in perchlorates, where our DFT code's match a calculation with all the electrons."}, "notes": ["A Bader charge is not an oxidation state: in a salt it's usually smaller, and in an alloy it also counts how the atoms share the space.", "Our own script averages the atoms' charges, and gives any maximum of the density on a bond between two like atoms of a non-metal or metalloid to those atoms.", "Electrons between the atoms, as in an electride, count as an atom's unless the density has a maximum there.", "The values leave out spin–orbit coupling.", "The remaining notes are on the crystal's structure and ground state.", "The magnetic orders were compared without spin–orbit coupling, which is strong on Rh, and can change which is lowest.", "r²SCAN can give a metal moments that are too large, or that the real one lacks, and can choose the wrong order."], "values": {"mean_charges_e": {"Rh": 0.36, "Pt": -0.11, "Ag": 0.31}, "mean_basin_volumes_Å3": {"Rh": 13.3, "Pt": 16.0, "Ag": 13.4}}, "structure": {"cell": {"a": 3.947, "c": 7.872}, "sites": [["Rh", "1a", 0, 0, 0], ["Pt", "1c", 0.5, 0.5, 0], ["Pt", "1d", 0.5, 0.5, 0.5], ["Pt", "4i", 0, 0.5, 0.2446], ["Ag", "1b", 0, 0, 0.5]], "relaxed_in": "r²SCAN", "starting_structure": "a calculated one from the Alexandria database"}, "ground_state": {"method": "r²SCAN", "program": "our DFT code", "energy_above_hull_meV_per_atom": 24, "magnetic_order": "ferromagnetic"}, "run_times": {"this_property": ["Our DFT code, r²SCAN single point with Bader charges (8 atoms, 784 k-points, spin-polarised): 1.8 min on 4 vCPUs (AMD EPYC)."]}}